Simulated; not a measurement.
{"formula": "LaIrPd2Al4", "space_group": "R-3m", "property": "Bader charges", "method": {"name": "r²SCAN, with Bader's analysis of the density", "program": "our DFT code", "known_error": "In our tests on over 100 crystals, our DFT code's and VASP's mean charges of an element differed by 0.01 e in the median, and by about 0.3 e at most, in perchlorates, where our DFT code's match a calculation with all the electrons."}, "notes": ["Sites are numbered by element in the order of the structure's list, and are given only where an element's atoms differ by 0.05 e or more.", "A Bader charge is not an oxidation state: in a salt it's usually smaller, and in an alloy it also counts how the atoms share the space.", "Our own script averages the atoms' charges, and gives any maximum of the density on a bond between two like atoms of a non-metal or metalloid to those atoms.", "Electrons between the atoms, as in an electride, count as an atom's unless the density has a maximum there.", "The values leave out spin–orbit coupling."], "values": {"mean_charges_e": {"La": 1.37, "Ir": -3.15, "Pd": -2.0, "Al": 1.44}, "charges_of_unlike_sites_e": {"Al1": 2.01, "Al2": 0.88}, "mean_basin_volumes_Å3": {"La": 25.4, "Ir": 26.7, "Pd": 25.9, "Al": 10.3}}, "structure": {"cell": {"a": 4.241, "c": 27.905}, "sites": [["La", "3a", 0, 0, 0], ["Ir", "3b", 0, 0, 0.5], ["Pd", "6c", 0, 0, 0.2302], ["Al", "6c", 0, 0, 0.1358], ["Al", "6c", 0, 0, 0.4085]], "relaxed_in": "r²SCAN", "starting_structure": "a calculated one from the Alexandria database"}, "ground_state": {"method": "r²SCAN", "program": "our DFT code", "energy_above_hull_meV_per_atom": 83, "magnetic_order": "none"}, "run_times": {"this_property": ["Our DFT code, r²SCAN single point with Bader charges (8 atoms, 722 k-points): 25 s on 4 vCPUs (AMD EPYC)."]}}